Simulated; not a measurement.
{"formula": "CaS", "space_group": "Fm-3m", "property": "the optical frequencies, with the atoms that move in each", "method": {"name": "lattice dynamics at Γ, starting from the crystal as relaxed in rev-vdW-DF2", "program": "VASP 6.6.1", "run_in": "rev-vdW-DF2", "as_run": ["VASP calculated the vibrations at Γ from displacements in rev-vdW-DF2, for the relaxed crystal."], "in_general": "The harmonic frequencies at the zone centre of the primitive cell are calculated in the ground state's own method and magnetic order, for a metal or an insulator. They leave out the longitudinal shift, anharmonicity and the rest of the zone, so they can't show that a crystal is stable. Against 15 or more crystals' measurements, r²SCAN's and HSE06's highest frequency was typically 2 or 3% off, more if soft. Our DFT code gives the force constants, or VASP the forces on displaced atoms, from which our own scripts take them. The scripts impose the crystal's symmetry and the acoustic sum rule, and find the modes."}, "notes": ["VASP calculated the vibrations at Γ from displacements in rev-vdW-DF2, for the relaxed crystal."], "values": {"lowest_optical_vibration_at_Γ_in_cm⁻¹": 231, "highest_vibration_at_Γ_without_the_longitudinal_shift_in_cm⁻¹": 231}, "structure": {"cell": {"a": 5.66}, "sites": [["Ca", "4a", 0, 0, 0], ["S", "4b", 0.5, 0.5, 0.5]], "relaxed_in": "rev-vdW-DF2", "starting_structure": "a measured one from the Crystallography Open Database"}, "notes_on_the_results": {"notes": ["Optical vibrations at Γ in cm⁻¹: 231 (×3). Its kinetic energy is 56% S and 44% Ca. In a polar crystal these are the transverse frequencies.", "Each element's frequency in cm⁻¹, if one of its atoms moved in every primitive cell, all in step, with the other atoms held, as a root mean square over sites and directions: Ca 154 and S 172. The root mean square of all the frequencies at Γ, with the three acoustic ones as zero, is 163 cm⁻¹."]}, "run_times": {"this_calculation": ["VASP, rev-vdW-DF2 forces in one displaced cell for Γ phonons, 2 runs (2 atoms, 6×6×6 k-mesh): 18 to 20 s each on 16 vCPUs."]}}